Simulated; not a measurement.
{"formula": "Sc4SnN3", "space_group": "P6_3/mmc", "property": "Mössbauer parameters", "of": {"nucleus": "119Sn"}, "method": {"name": "r²SCAN", "program": "dft", "known_error": "In our tests its isomer shifts missed 27 measured ones by 0.12 mm/s on average, and its splittings were typically a quarter off, and too large for tin(II)."}, "notes": ["The parameters are for atoms at rest. Velocities are for the γ ray of 23.87 keV. The splitting has the sign of eQVzz, for the excited level's tabulated quadrupole moment Q of −132 mb (Stone, IAEA, INDC(NDS)-0833, 2021).", "The isomer shift is against CaSnO₃ or SnO₂, from the density at the nucleus by a straight line that is fitted to the measured shifts of 27 sites. How well it ranks similar crystals hasn't been tested.", "Spin–orbit coupling is left out, which can move the gradients at and beside Sn. In our tests it moved some heavy elements' by next to nothing, and Bi's in Bi₂Se₃ by over half."], "values": {"sites": {"Sn": {"isomer_shift_mm_per_s": 2.12, "quadrupole_splitting_mm_per_s": 2.63, "Vzz_1e21_V_per_m2": -31.7, "asymmetry": 0, "Vzz_axis": "along c"}}}, "structure": {"cell": {"a": 3.241, "c": 24.748}, "sites": [["Sc", "4e", 0, 0, 0.1511], ["Sc", "4f", "1/3", "2/3", 0.0503], ["Sn", "2c", "1/3", "2/3", 0.25], ["N", "2a", 0, 0, 0], ["N", "4f", "1/3", "2/3", 0.6067]], "relaxed_in": "r²SCAN", "starting_structure": "a guess, made by putting other elements into a known structure and scaling its cell"}, "ground_state": {"method": "r²SCAN", "program": "dft", "energy_above_hull_meV_per_atom": 4, "magnetic_order": "none"}, "notes_on_the_results": {"notes": ["By Löwdin's projections, Sn's valence shell holds 1.48 s and 3.00 p electrons, of which the p orbital along the axis of Vzz holds 1.32 electrons, and the two across it 0.84 each on average. These counts move charge from anions to cations, so they compare only between sites with like neighbours, and to about 0.03 electron. In our tests such counts followed large changes of a gradient, but not always those of about 10%. In a few test crystals an s electron was worth about +3.6 mm/s of shift, and a p electron −0.4."]}, "run_times": {"this_property": ["r²SCAN single point with electric field gradients (16 atoms, 1,200 k-points): 9 s on 16 vCPUs (AMD EPYC).", "r²SCAN single point with electric field gradients (16 atoms, 450 k-points): 21 s on 4 vCPUs (AMD EPYC).", "r²SCAN single point (16 atoms, 450 k-points): 33 s on 4 vCPUs (AMD EPYC).", "Together these used 6.0 vCPU-minutes."]}}